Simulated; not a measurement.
{"formula": "C28H26Cu2N6S4", "space_group": "P-1", "property": "relaxed structure and formation energy", "method": {"name": "r²SCAN+rVV10", "program": "dft", "known_error": "On molecular and organic crystals with hydrogen in our tests, none with a Hubbard U, it put 14 formation energies 0.1 eV per atom below their measured enthalpies, and made volumes 5% too small, on average. Its competing phases and elements may have used one too. Put on one zero, their energies agreed within 0.13 meV per atom in nine of ten, but about one magnetic run in fifty ended in another state."}, "notes": ["The hull is built from a list of measured and predicted phases of these elements, in the same method. Most of those were relaxed by a learned potential and then loosely by DFT, which in a few left the potential's cell as it was.", "In our tests the cohesive energies of 22 transition metals missed by 0.4 eV per atom on average, and a compound carries its elements' errors in proportion.", "The formation energy leaves out zero-point energy, which matters with so much hydrogen.", "An organic compound can lie far above the hull and still keep, since its bonds change only over high barriers.", "The groups are judged by their atoms' distances, and leave out bonds to metals.", "A label such as N1 counts that element's sites, in the structure's order.", "Our list of phases has no other structure of this formula, so none was compared.", "r²SCAN+rVV10 puts Cu's and Ag's filled d levels too high, so such a compound's gap is typically 0.6 to 1.1 eV too narrow, and can close."], "caution": "Some of these results are doubtful; see the notes after them.", "values": {"formation_energy_eV_per_atom": -0.006, "energy_above_hull_meV_per_atom": 202, "cohesive_energy_eV_per_atom": 4.94, "band_gap_eV": 0.64, "gap_is_direct": false, "least_direct_gap_eV": 0.66, "density_g_per_cm3": 1.7, "volume_Å3_per_atom": 10.38, "magnetic_order": "none", "covalent_groups_of_non_metals_per_formula_unit": {"CNS": 4, "C24H26N2": 1}, "dimensions_of_bonding": 1, "is_polar": false, "nearest_neighbours_Å": {"H–C": 1.08, "N–C": 1.17, "C–C": 1.36, "C–S": 1.64, "N–Cu": 1.92}, "neighbours": {"N1 and N2": "1 C at 1.17 to 1.18 Å and 1 Cu at 1.92 Å (C–N–Cu 158 to 160°)", "N3": "3 C (1 at 1.33, 1 at 1.37 and 1 at 1.48 Å)", "H1, H2, H3, H4, H5, H6, H7, H8, H9, H10, H11, H12 and H13": "1 C at 1.08 to 1.10 Å", "Cu": "2 N at 1.92 Å (123° apart) and 2 S at 2.37 and 2.38 Å [CuN₂S₂ tetrahedron, angles 100 to 123°]", "C1 and C4": "1 N at 1.17 to 1.18 Å and 1 S at 1.64 Å (N–C–S 180°)", "C2 and C5": "2 H at 1.09 to 1.10 Å (106 to 108° apart) and 2 C at 1.52 to 1.53 Å (C–C–C 111 to 114°)", "C3": "2 H at 1.09 Å (109° apart), 1 N at 1.48 Å and 1 C at 1.52 Å (N–C–C 113°)", "C6 and C10": "1 H at 1.08 Å, 1 N at 1.33 to 1.37 Å and 1 C at 1.36 to 1.40 Å (N–C–C 121°)", "C7, C9, C11, C13 and C14": "1 H at 1.08 to 1.09 Å and 2 C at 1.36 to 1.41 Å (C–C–C 119 to 122°)", "C8 and C12": "3 C at 1.40 to 1.43 Å", "S1 and S2": "1 C at 1.64 Å and 1 Cu at 2.37 to 2.38 Å (C–S–Cu 100 to 101°)"}, "lowest_mixture_of_other_formulas": [{"formula": "(NH4)2S", "space_group": "Fm-3m", "share_of_atoms": 0.444, "formation_energy_eV_per_atom": -0.377, "structure_is_from": "OQMD"}, {"formula": "C", "share_of_atoms": 0.414}, {"formula": "CH4", "space_group": "I-43m", "share_of_atoms": 0.051, "formation_energy_eV_per_atom": -0.258, "structure_is_from": "the Materials Project"}, {"formula": "Cu3S2", "space_group": "P-42_1m", "share_of_atoms": 0.051, "formation_energy_eV_per_atom": -0.267, "structure_is_by_analogy": true}, {"formula": "NH3", "space_group": "P2_13", "share_of_atoms": 0.04, "formation_energy_eV_per_atom": -0.365, "structure_is_from": "the Materials Project"}], "energy_above_that_mixture_meV_per_atom": 202}, "structure": {"cell": {"a": 7.885, "b": 8.88, "c": 10.599, "alpha": 102.8, "beta": 95.1, "gamma": 106.43}, "sites": [["N", "2i", 0.0585, 0.3843, 0.0933], ["N", "2i", 0.1446, 0.581, 0.6393], ["N", "2i", 0.2551, 0.1739, 0.2149], ["H", "2i", 0.0109, 0.0581, 0.2611], ["H", "2i", 0.0428, 0.1841, 0.5521], ["H", "2i", 0.1088, 0.9544, 0.0888], ["H", "2i", 0.1089, 0.2646, 0.3487], ["H", "2i", 0.1573, 0.0664, 0.614], ["H", "2i", 0.1836, 0.8542, 0.8665], ["H", "2i", 0.2401, 0.9814, 0.3879], ["H", "2i", 0.3412, 0.1869, 0.4752], ["H", "2i", 0.3218, 0.6235, 0.0578], ["H", "2i", 0.3646, 0.9094, 0.6931], ["H", "2i", 0.3914, 0.5382, 0.828], ["H", "2i", 0.3895, 0.8321, 0.2674], ["H", "2i", 0.4128, 0.3961, 0.3374], ["Cu", "2i", 0.0185, 0.5105, 0.2533], ["C", "2i", 0.067, 0.3464, 0.9811], ["C", "2i", 0.0836, 0.0744, 0.5247], ["C", "2i", 0.1355, 0.1494, 0.3135], ["C", "2i", 0.201, 0.6089, 0.5453], ["C", "2i", 0.2133, 0.0961, 0.4261], ["C", "2i", 0.2202, 0.0637, 0.1004], ["C", "2i", 0.2881, 0.9694, 0.8811], ["C", "2i", 0.3231, 0.0885, 0.0017], ["C", "2i", 0.3899, 0.0001, 0.7858], ["C", "2i", 0.3953, 0.3145, 0.2416], ["C", "2i", 0.4318, 0.7354, 0.0747], ["C", "2i", 0.4655, 0.2376, 0.025], ["C", "2i", 0.4701, 0.8523, 0.1915], ["C", "2i", 0.4991, 0.3489, 0.1491], ["S", "2i", 0.0786, 0.2922, 0.8249], ["S", "2i", 0.2794, 0.6487, 0.4142]], "relaxed_in": "r²SCAN+rVV10", "before_relaxation": {"source": "a measured one from the Crystallography Open Database", "space_group": "P-1", "cell": {"a": 8.125, "b": 9.132, "c": 10.662, "alpha": 101.94, "beta": 94.34, "gamma": 107.73}, "sites": [["N", "2i", 0.0601, 0.3881, 0.0952], ["N", "2i", 0.1447, 0.5804, 0.6356], ["N", "2i", 0.2602, 0.1868, 0.2215], ["H", "2i", 0.0294, 0.0912, 0.2819], ["H", "2i", 0.0592, 0.165, 0.5516], ["H", "2i", 0.134, 0.9827, 0.1039], ["H", "2i", 0.1347, 0.2614, 0.3663], ["H", "2i", 0.1466, 0.0502, 0.5968], ["H", "2i", 0.1942, 0.8813, 0.8837], ["H", "2i", 0.2178, 0.9901, 0.3802], ["H", "2i", 0.3232, 0.1607, 0.4648], ["H", "2i", 0.3496, 0.6489, 0.0695], ["H", "2i", 0.3571, 0.9238, 0.7221], ["H", "2i", 0.4101, 0.5542, 0.8399], ["H", "2i", 0.4193, 0.8425, 0.2552], ["H", "2i", 0.4251, 0.398, 0.3198], ["Cu", "2i", 0.0186, 0.517, 0.2548], ["C", "2i", 0.068, 0.3493, 0.9851], ["C", "2i", 0.0855, 0.0678, 0.5226], ["C", "2i", 0.1451, 0.1606, 0.3235], ["C", "2i", 0.2008, 0.6114, 0.5465], ["C", "2i", 0.2079, 0.0915, 0.422], ["C", "2i", 0.2257, 0.0766, 0.1133], ["C", "2i", 0.2848, 0.9762, 0.8942], ["C", "2i", 0.3234, 0.0966, 0.0113], ["C", "2i", 0.3817, 0.002, 0.7987], ["C", "2i", 0.3986, 0.3234, 0.2409], ["C", "2i", 0.4419, 0.7419, 0.077], ["C", "2i", 0.4623, 0.2394, 0.0273], ["C", "2i", 0.483, 0.8575, 0.1873], ["C", "2i", 0.4976, 0.3513, 0.1461], ["S", "2i", 0.0781, 0.2913, 0.8312], ["S", "2i", 0.2813, 0.6577, 0.4166]]}}, "measured": ["Measured at 291 K: a = 8.125 Å, b = 9.132 Å, c = 10.662 Å, α = 101.94°, β = 94.34° and γ = 107.73° (Song et al., CrystEngComm, 2012; COD 7208180). The relaxed volume is 6.0% smaller. In the measured cell, the relaxed fractional coordinates put every atom but H within 0.16 Å of its measured place, and every H within 0.33 Å. A measured place of H is often rough, above all where it was found with X-rays, which hardly see H and put it too near the atom that it is bonded to. One C atom's nearest N in the measured crystal lies at 1.14 Å, and in the relaxed one those two lie 1.17 Å apart. Either the calculation or the measurement may be at fault, since published coordinates are often much less sure than the cell."], "notes_on_the_results": {"notes": ["DFT reaches this structure both by itself and after a learned potential has taken the relaxation's first steps. No distortion of lower symmetry was looked for, except any that an order of spins or orbitals brings, so the crystal may be unstable against one.", "With a gap as narrow as this crystal's, r²SCAN+rVV10 can put the wrong valley lowest, as it does in Ge.", "Its volume ends 6% smaller than in the measured structure from which it began. The calculation leaves out thermal and zero-point expansion.", "The strongest bonds, judged by their lengths, form chains and separate C₂₄H₂₆N₂ groups, and the shortest contact between those is H–H at 2.28 Å. That joins two of one kind of part, and not parts of different kinds. Between atoms other than H it is N–N at 3.15 Å.", "The formation energy is relative to N₂ molecules, H₂ molecules, fcc Cu, graphite and orthorhombic S₈.", "No moments survive from a start with parallel spins.", "The band gap is indirect, from the zone-boundary point k = (0.5, 0, 0) to the zone-boundary point k = (0, 0.5, −0.5). The least direct gap lies at the zone-boundary point k = (0, 0.5, 0). Here k is in the reciprocal axes of the conventional cell."]}, "run_times": {"relaxation_and_ground_state": ["The learned potential PET-MAD, first guess at the structure, which DFT may not use (66 atoms): 42 s on 4 vCPUs (Intel Xeon).", "r²SCAN+rVV10 single point, 4 runs (66 atoms): from 20 s to 28 s (both of those: 64 k-points) on 16 vCPUs (AMD EPYC), summing to 95 s.", "r²SCAN+rVV10 relaxation, 5 runs (66 atoms): from 23 s (36 k-points, 2 steps) to 1.8 min (36 k-points, 14 steps) on 16 vCPUs (AMD EPYC), summing to 3.9 min.", "r²SCAN+rVV10 single point with band energies, 2 runs (66 atoms, 36 k-points): 36 s (bands at 67 k-points) and 54 s (bands at 139 k-points) on 16 vCPUs (AMD EPYC).", "Together these used 1.9 vCPU-hours."]}}